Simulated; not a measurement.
{"formula": "LaHfNi10", "space_group": "Pmmm", "property": "relaxed structure and formation energy", "method": {"name": "r²SCAN", "program": "dft", "known_error": "On magnetic metals in our tests, it missed measured formation enthalpies by 0.08 eV per atom and volumes by 2% on average. Its competing phases and elements may have used any of our builds. Put on one zero, their energies agreed within 0.13 meV per atom in nine of ten, but about one magnetic run in fifty ended in another state."}, "notes": ["A learned potential took the relaxation's first steps, and DFT finished it. No distortion of lower symmetry was looked for, except any that an order of spins or orbitals brings, so the crystal may be unstable against one.", "The values with spin–orbit coupling rest on a further run, with no atom moved and the spins started along c. All the others leave it out.", "The hull is built from a list of measured and predicted phases of these elements, in the same method. Most of those were relaxed by a learned potential and then loosely by DFT, which in a few left the potential's cell as it was.", "In our tests the cohesive energies of 22 transition metals missed by 0.4 eV per atom on average, and a compound carries its elements' errors in proportion.", "The states at the Fermi level are averaged over about 0.1 eV.", "A label such as Ni1 counts that element's sites, in the structure's order.", "The formation energy is relative to double hcp La, hcp Hf and ferromagnetic fcc Ni.", "Our list of phases has no other structure of this formula, so none was compared.", "r²SCAN can give a metal moments that are too large, or that the real one lacks, and can choose the wrong order."], "values": {"formation_energy_eV_per_atom": -0.245, "energy_above_hull_meV_per_atom": 38, "cohesive_energy_eV_per_atom": 4.98, "band_gap_eV": 0.0, "states_at_fermi_level_per_eV_per_atom": 0.71, "unenhanced_sommerfeld_coefficient_mJ_per_K2_per_mol_of_atoms": 1.68, "density_g_per_cm3": 9.5, "volume_Å3_per_atom": 13.17, "magnetic_order": "ferromagnetic", "kind_of_order_is_decided_in_this_method": true, "net_moment_μB_per_formula_unit": 3.29, "formation_energy_with_spin_orbit_eV_per_atom": -0.246, "band_gap_with_spin_orbit_eV": 0.0, "states_at_fermi_level_with_spin_orbit_per_eV_per_atom": 0.73, "dimensions_of_bonding": 3, "is_polar": false, "nearest_neighbours_Å": {"Ni–Ni": 2.33, "Hf–Ni": 2.66, "La–Ni": 2.85}, "neighbours": {"La": "18 Ni at 2.85 to 3.21 Å and 2 La at 3.92 Å", "Hf": "18 Ni at 2.66 to 3.10 Å", "Ni1": "8 Ni (4 at 2.34 and 4 at 2.36 Å) and 4 Hf at 3.10 Å [icosahedron]", "Ni2": "8 Ni (4 at 2.49 and 4 at 2.50 Å) and 4 La at 3.10 Å [distorted icosahedron]", "Ni3": "9 Ni at 2.36 to 2.75 Å, 2 Hf at 2.74 Å and 1 La at 2.88 Å", "Ni4": "9 Ni at 2.38 to 3.07 Å, 1 Hf at 2.66 Å and 2 La at 2.85 Å", "Ni5": "8 Ni at 2.33 to 2.50 Å, 2 Hf at 3.02 Å and 2 La at 3.21 Å [icosahedron]"}, "shortest_distances_of_other_pairs_Å": {"Hf–Hf": 3.92}, "lowest_mixture_of_other_formulas": [{"formula": "LaNi5", "space_group": "P6/mmm", "share_of_atoms": 0.5, "formation_energy_eV_per_atom": -0.235, "structure_is_from": "the Materials Project"}, {"formula": "HfNi3", "space_group": "R-3m", "share_of_atoms": 0.333, "formation_energy_eV_per_atom": -0.498, "structure_is_from": "the Materials Project"}, {"formula": "Ni", "share_of_atoms": 0.167}], "energy_above_that_mixture_meV_per_atom": 38}, "structure": {"cell": {"a": 3.924, "b": 4.803, "c": 8.388}, "sites": [["La", "1a", 0, 0, 0], ["Hf", "1g", 0, 0.5, 0.5], ["Ni", "1d", 0.5, 0, 0.5], ["Ni", "1f", 0.5, 0.5, 0], ["Ni", "2q", 0, 0, 0.3436], ["Ni", "2r", 0, 0.5, 0.1827], ["Ni", "4v", 0.5, 0.2578, 0.2637]], "relaxed_in": "r²SCAN", "before_relaxation": {"source": "a calculated one, made by putting other elements into a structure from the Materials Project or the Crystallography Open Database and relaxing it with the learned potential PET-OMat", "space_group": "Pmmm", "cell": {"a": 3.964, "b": 4.83, "c": 8.404}, "sites": [["La", "1a", 0, 0, 0], ["Hf", "1g", 0, 0.5, 0.5], ["Ni", "1d", 0.5, 0, 0.5], ["Ni", "1f", 0.5, 0.5, 0], ["Ni", "2q", 0, 0, 0.344], ["Ni", "2r", 0, 0.5, 0.1819], ["Ni", "4v", 0.5, 0.2571, 0.2627]]}}, "run_times": {"relaxation_and_ground_state": ["The learned potential PET-OMat, first guess at the structure, which DFT may not use (12 atoms): 8 s on 4 vCPUs (AMD EPYC).", "r²SCAN single point, 13 runs (12 atoms): from 17 s (60 k-points, spin-polarised) to 48 s (210 k-points, spin-polarised, light settings) on 4 vCPUs (Intel Xeon), summing to 8.2 min.", "r²SCAN single point (12 atoms, 550 k-points, spin-polarised): 13 s on 16 vCPUs (AMD EPYC).", "r²SCAN relaxation (12 atoms, 252 k-points, spin-polarised, 5 steps): 26 s on 16 vCPUs (Intel Xeon).", "r²SCAN single point with band energies (12 atoms, 550 k-points, bands at 254 k-points, spin-polarised): 55 s on 16 vCPUs (Intel Xeon).", "r²SCAN single point with density of states (12 atoms, 120 k-points, 960-point k-mesh for the density of states, spin-polarised): 12 s on 16 vCPUs (AMD EPYC).", "r²SCAN+SOC single point with density of states (12 atoms, 120 k-points, 960-point k-mesh for the density of states): 39 s on 16 vCPUs (AMD EPYC).", "Together these used 72 vCPU-minutes."]}}